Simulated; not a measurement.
{"formula": "Tl3La3HfS8", "space_group": "R-3m", "property": "refractive index and optical absorption", "method": {"name": "r²SCAN+rVV10 by independent particles, moved to HSE06's gap, without excitons, local fields, phonons or spin–orbit coupling", "program": "dft", "known_error": "In our tests on 54 crystals with direct gaps over 1.2 eV, it missed the refractive index measured below the gap by 3% on average, while Abbe numbers were about a quarter too high, and absorption near the edge was often only half the measured."}, "notes": ["If p, d or f levels of Tl form a band edge, spin–orbit coupling mixes them, which can brighten a weak or forbidden transition, though not one that parity forbids. r²SCAN+rVV10 misplaces the f levels of La, so the transitions from or to them are unreliable.", "The onsets share the error of HSE06's gap. In our tests on 150 semiconductors to which it gave 1 to 4 eV, HSE06 missed the measured gap by 0.3 eV on average, and was up to about 1 eV too narrow in ionic ones.", "Coordinates of k are in the reciprocal axes of the conventional cell.", "The remaining notes are on the crystal's structure and ground state.", "The gap in r²SCAN+rVV10 is typically 20 to 30% too narrow, by our tests."], "caution": "Some of these results are doubtful; see the notes after them.", "structure": {"cell": {"a": 8.256, "c": 22.275}, "sites": [["Tl", "9d", 0.5, 0, 0.5], ["La", "9e", 0.5, 0, 0], ["Hf", "3a", 0, 0, 0], ["S", "6c", 0, 0, 0.2633], ["S", "18h", 0.15, 0.85, 0.0649]], "relaxed_in": "r²SCAN+rVV10", "starting_structure": "a calculated one from the Alexandria database"}, "values": {"refractive_index_at_long_wavelengths": 2.51, "electronic_permittivity": 6.3, "refractive_index_at_589_nm": 2.72, "refractive_index_at_589_nm_by_polarisation": {"across c": 2.71, "along c": 2.75}, "birefringence_at_long_wavelengths": 0.014, "birefringence_at_589_nm": 0.036, "abbe_number": null, "onset_of_direct_absorption_at_1_per_μm_eV": 2.82, "onset_above_band_gap_eV": 0.89, "onset_of_direct_absorption_at_10_per_μm_eV": 3.27, "direct_absorption_at_589_nm_per_μm": 0.049, "efficiency_of_an_ideal_solar_cell_0.5_μm_thick_by_direct_absorption_percent": 8.3}, "ground_state": {"method": "r²SCAN+rVV10", "program": "dft", "energy_above_hull_meV_per_atom": 63, "magnetic_order": "none"}, "notes_on_the_results": {"notes": ["Every transition is moved up by 0.35 eV, which makes the least direct gap 1.93 eV, as in HSE06. That is also its band gap.", "The transition across r²SCAN+rVV10's least direct gap, at the zone-boundary point k = (0, 0, 1.5), is weak: its Kane energy 2|p|²/m is 0.04 eV, as a mean over polarisations (0.00 across c and 0.13 along c). The first transition at that point whose mean Kane energy is 1 eV or more lies 0.99 eV higher.", "Direct absorption that is under 1 per μm, but can still matter in a thick piece, begins at the least direct gap of 1.93 eV.", "The polarisations' onsets lie close together: their spread, from where one reaches 1 per μm to where all do, is 0.05 eV.", "Up to 9 eV, the mean ε₂, smoothed by 0.1 eV, has a peak of 10 at 5.0 eV.", "Light of 589 nm lies above the direct gap, so the index there is the real part of a complex one, which we haven't tested and which can change fast with the wavelength. The mean index rises by 0.1959 from 656 to 486 nm, for an Abbe number of 8.8, which doesn't count, since the crystal absorbs at or near those wavelengths.", "Sunlight (AM1.5G) offers 16.2 mA/cm² above the band gap of 1.93 eV, of which a film 500 nm thick on a mirror, with no reflection at its front, absorbs 5.6. With only the radiative loss of a perfect absorber with that gap, a film's efficiency would be 8.3%."]}, "run_times": {"this_property": ["HSE06 single point with band energies (15 atoms, 25 k-points, bands at 2 k-points): 30 s on 16 vCPUs (Intel Xeon).", "r²SCAN+rVV10 single point with independent-particle optics (15 atoms, 50 k-points, 192 bands, k·p interpolation between the k-points): 2.3 min on 4 vCPUs (Intel Xeon).", "r²SCAN+rVV10 single point with independent-particle optics (15 atoms, 50 k-points, 1 k-point for the optics, 70 empty bands): 56 s on 4 vCPUs (Intel Xeon).", "Together these used 21 vCPU-minutes."]}}